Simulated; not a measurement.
{"reaction": "[TiOF₃(OH)]²⁻ + HF ⇌ [TiOF₄]²⁻ + H₂O", "what": "Exchange of hydroxide, oxide or water for HF, to give Ti(IV) with 4 × fluoride, at a net charge of −2", "ligand": {"name": "fluoride", "as_a_neutral_molecule": "HF", "SMILES_without_its_movable_protons,_and_with_its_donors_numbered": "[F-:1]"}, "about": "An equilibrium in water at 25 °C and infinite dilution, of the sort that decides what wet etches, cleans and polishes dissolve and keep in solution. A complex here has one central atom, and is given in its lowest form found, with whatever number of bound waters that has. Ions and ligands are crossed to fill series, so many of these species would really precipitate, polymerise or react further, or form too slowly to be seen, and none of that is considered.", "series": ["Exchange of hydroxide, oxide or water for HF, to give M(IV) with 4 × fluoride, at a net charge of −2", "Exchange of hydroxide, oxide or water for L, with a charge of 0, to give Ti(IV) with 4 × L, at a net charge of −2", "Exchange of hydroxide, oxide or water for HF, to give Ti(IV) with n × fluoride, at a net charge of −2", "Exchange of hydroxide, oxide or water for HF, to give Ti(IV) with 4 × fluoride, at a net charge of q"], "method": {"solvent": "There are two models of the water, both inside a continuum. The fuller one gives each solute 12 explicit outer waters, beyond any that are bound to its centre. The other has no outer waters. The continuum has no hydrogen bonds, and hydrates small or highly charged ions too weakly, so without outer waters a reaction that neutralises charge is often too favourable by many powers of ten.", "structures": "The learned potential OrbMol-v2, with a cheap continuum and corrections from DFT, searched the number of bound waters, the donors, the protons' places, the shape and the conformation. The lowest forms were then relaxed in B3LYP-D4 by PySCF, in C-PCM water with SMD's radii, with def2-SVP on H to F, def2-TZVP on heavier atoms (less the main groups' f functions), and diffuse functions on N, chalcogens and halogens. They were ranked by their free energy in ωB97M-V, the main method, less 8 kJ/mol for each bound water, which is our estimate of its gain from outer waters. The lowest was given outer waters, as were any close second and any likely form with one or two more bound waters, which may last only among outer ones. The lowest of those was then taken, by that method and the potential's vibrations, or by DFT's own where those were in doubt. It's used in every method. The model with no outer waters uses the form from which that cluster was begun, which needn't be its own lowest. Except under its clusters, a species is described below as it is with no outer waters.", "outer_waters": "The learned potential searched about 250 arrangements of the outer waters on that form, and B3LYP-D4 relaxed the whole of the likeliest cluster in which the solute keeps its protons and ligands. Its vibrations are from one-sided differences of DFT's forces, less the potential's estimate of their anharmonic error. A solute X has the chemical potential of X(H₂O)₁₂, less that of (H₂O)₁₂ at a twelfth of the liquid's concentration. One minimum so stands for the liquid's many arrangements. Bound waters may come off as it relaxes, which leaves more than 12 outer ones, and those further ones are subtracted at water's own chemical potential. The solute's conformation isn't searched again among the waters, so it may keep an inner hydrogen bond that they would really open. A free ligand, or an ion with only water's ligands, usually has the mean of two or three independent searches. Any CCSD(T) value with outer waters is ωB97M-V's, plus what CCSD(T) changes in the reaction without them, in which each proton is for this counted as H₃O⁺ less H₂O. There is none if a species has another form among the waters.", "free_energies": "All methods share the terms for nuclear motion: a rigid rotor with B3LYP-D4's unscaled harmonic vibrations, from differences of its forces, with Grimme's free-rotor entropy for modes under about 100 cm⁻¹. Small imaginary wavenumbers, which waters' nearly free turns often give, count as real. The terms include the spin's multiplicity and the symmetry number, which for a complex and its clusters is that of its donors on the nearest ideal polyhedron, halved if it's chiral and its ligand isn't. A linear complex has the whole molecule's, if that is larger. Other forms, conformers and orbital degeneracy aren't counted. Solutes are at 1 mol/L, and water is the pure liquid.", "stand_ins": "So it searched again, with a closed-shell element standing in for the centre, for the forms and outer waters of [TiOF₃(OH)]²⁻, and for the forms and outer waters of [TiOF₄]²⁻. DFT relaxed both results with the real element, and the second was taken if it was clearly lower or a new form.", "energies": "Final energies are single points by PySCF, in the def2-TZVPD basis with density fitting, in SMD's continuum of water at 25 °C, with SMD18's radii for Br and I and at least 2 Å for each metal. Elements past Kr have def2's scalar-relativistic core potentials, and there is no other relativity, no spin–orbit coupling and no counterpoise correction. The second continuum is C-PCM, with 1.2 times the van der Waals radii (1.32 Å for H, and at least 2.4 Å for metals) and no surface tensions. The values in a vacuum are on the same structures. There most ions with two or more negative charges don't bind their last electrons, which only the basis holds in. CCSD(T) is a composite estimate of its basis limit in a vacuum, with ωB97M-V's solvation energy added: Hartree–Fock in quadruple zeta, MP2's correlation extrapolated from triple and quadruple zeta (both by PySCF), and Psi4's DLPNO-CCSD(T) less its local MP2 in triple zeta, with its normal cut-offs, but for a tight one on pairs and looser ones on triples. The bases are jun-cc-pV(n+d)Z for H, B to F and Al to Cl, cc-pwCVnZ for the d block, and aug-cc-pwCVnZ less its highest diffuse shell for the heavier p block, with core potentials from Cu on. The d block's outer cores and the heavier p block's d shells are correlated, and other cores are frozen. On 14 small reactions of ours, the local approximation was 0.014 eV (0.6% of their mean size) from canonical CCSD(T) on average, and at most 0.04 eV (3%), and bound every complex a little too weakly. The local approximation can err more for a metal's oxo ions than for other species. On seven such reactions it was within 0.04 eV of canonical CCSD(T) for four, and off by 1.0, 2.2 and 2.3 powers of ten for the rest, the last being for HMnO₄'s pKa with no outer waters, which it puts at −2.0 against the canonical −4.3 (about 50% off).", "water": "With outer waters, a water molecule's chemical potential is the step from (H₂O)₁₂ to (H₂O)₁₃, by the means of about 16 searches of each. Without them, it's that of one molecule in the continuum, at 55.34 mol/L.", "properties": "Charges, spins and Wiberg's bond orders are of ωB97M-V's orbitals in SMD, in intrinsic atomic orbitals that are built on the free atoms' Hartree–Fock orbitals. The frontier levels are that calculation's too, where the lowest empty one is often a diffuse state, and the dipole is about the centre of mass.", "tests": "Of 464 species that were searched again with twice the starts, 13 came out over 14 kJ/mol lower with outer waters, which is 2.5 powers of ten in a constant, and 13 as much higher. The largest fall was 25 kJ/mol. Of 925 searches of outer waters on ions that had several, 1 ended over 25 kJ/mol above their middle one, or the lower of two. Such a stray is left out, but wouldn't be noticed in a complex with a ligand, which nearly always has only one. In 189 reactions with no outer waters, ωB97M-V/def2-QZVPPD was 2.9 kJ/mol from the main method on average (4.2% of their free energies' mean size). In 189 reactions with no outer waters, ωB97M-V by Psi4 was 0.9 kJ/mol from the main method on average (1.3% of their free energies' mean size).", "runs": "The runs below include those on rival forms, whose warnings needn't apply to the forms that are used."}, "results": [{"model": "with 12 outer waters", "equation": "[TiOF₃(OH)]²⁻ + HF ⇌ [TiOF₄]²⁻ + H₂O", "known_error": "We found too few measured constants of this sort to check it. As a rough guide, this is the check of our binding constants. Against 553 binding constants that were measured, or follow from measured constants, ωB97M-V's values with 12 outer waters were 2.5 powers of ten off on average (50% of their mean size), with a mean error of +1.8.", "scatter": "Independent searches of one solute's outer waters scatter by about 6 kJ/mol, which here is a standard deviation of about 1.5 in the value.", "log₁₀ K of exchange": {"ωB97M-V": 6.0, "PBE0-D3(BJ)": 5.5, "r²SCAN-D4": 4.4, "CCSD(T)": 5.5}, "agreement": "The 4 methods agree in sign, and span 1.6, or 27% of ωB97M-V's value. They share the structures and the model of the water, whose errors aren't in that spread."}, {"model": "with no outer waters", "equation": "[TiOF₃(OH)]²⁻ + HF ⇌ [TiOF₄]²⁻ + H₂O", "known_error": "We found too few measured constants of this sort to check it. As a rough guide, this is the check of our binding constants. Against 553 binding constants that were measured, or follow from measured constants, ωB97M-V's values with no outer waters were 9.3 powers of ten off on average (185% of their mean size), with a mean error of +9.3.", "log₁₀ K of exchange": {"ωB97M-V": 11.2, "PBE0-D3(BJ)": 11.1, "r²SCAN-D4": 11.5, "LC-ωPBE-D3(BJ)": 11.7, "CCSD(T)": 10.6}, "agreement": "The 5 methods agree in sign, and span 1.1, or 10% of ωB97M-V's value. They share the structures and the model of the water, whose errors aren't in that spread.", "in_another_continuum": {"ωB97M-V in C-PCM": 12.1}}], "free_energy's_parts_kJ_per_mol": {"ωB97M-V energy in a vacuum": -84.9, "ωB97M-V SMD solvation": 6.3, "B3LYP-D4 nuclear motion, with spin and symmetry": 15.0, "total with no outer waters": -63.7, "ωB97M-V change to the model with outer waters": 29.1, "total with 12 outer waters": -34.5}, "species": [{"species": "[TiOF₃(OH)]²⁻", "spin": "singlet", "coordination_number": 5, "shape": "distorted square pyramidal", "opposite_each_other": ["F and F"], "bonds_to_the_centre": [{"donor": "F", "B3LYP-D4_lengths_Å": [1.919, 1.919, 1.927], "ωB97M-V_bond_orders": [0.54, 0.54, 0.53]}, {"donor": "O", "B3LYP-D4_lengths_Å": [1.684], "ωB97M-V_bond_orders": [1.67]}, {"donor": "OH", "B3LYP-D4_lengths_Å": [1.961], "ωB97M-V_bond_orders": [0.62]}], "ωB97M-V_charges_e": {"Ti": 1.48, "F, on average": -0.66, "OH": -0.61, "O": -0.88}, "most_positive_proton": {"on": "O", "ωB97M-V_charge_e": 0.373, "B3LYP-D4_bond_length_Å": 0.968}, "ωB97M-V_levels_eV": {"highest filled": -9.9, "lowest empty": 0.95}, "ωB97M-V_dipole_D": 3.05, "ωB97M-V_SMD_solvation_energy_kJ_per_mol": -901.9, "CCSD_T1_diagnostic": 0.0244, "B3LYP-D4_zero_point_energy_kJ_per_mol": 54.3, "symmetry_number": 1, "searched": {"relaxations by the learned potential": 528, "constitutions ranked by DFT": 21, "forms that DFT began to relax": 23}, "other_forms": [{"form": "[TiF₃(OH)₃]²⁻", "spin": "singlet", "shape": "octahedral", "donors": {"F": 3, "OH": 3}, "free_energy_above_it_with_no_outer_waters_kJ_per_mol": {"ωB97M-V": 17.8, "PBE0-D3(BJ)": 22.2, "r²SCAN-D4": 11.8, "LC-ωPBE-D3(BJ)": 27.4}}], "forms_compared_with_outer_waters": {"about": "Each is from its own search, and as DFT left it. Their free energies are by ωB97M-V and the learned potential's vibrations, and are unsure by about 10 kJ/mol. ", "forms": [{"form": "[TiOF₃(OH)]²⁻", "spin": "singlet", "shape": "square pyramidal", "donors": {"F": 3, "OH": 1, "O": 1}, "free_energy_kJ_per_mol": 0}, {"form": "[TiF₃(OH)₃]²⁻", "spin": "singlet", "shape": "octahedral", "donors": {"F": 3, "OH": 3}, "free_energy_kJ_per_mol": 22}]}, "its_clusters_with_outer_waters": [{"hydrogen_bonds_given_to_the_outer_waters": 1, "hydrogen_bonds_taken_from_them": 8, "ωB97M-V_charge_on_them_e": -0.5, "B3LYP-D4_bonds_to_the_centre_Å": {"F": [1.913, 1.915, 1.915], "O": [1.699], "OH": [1.934]}, "ωB97M-V_chemical_potential_less_that_with_no_outer_waters_kJ_per_mol": -34.0}]}, {"species": "HF", "spin": "singlet", "most_positive_proton": {"on": "F", "ωB97M-V_charge_e": 0.511, "B3LYP-D4_bond_length_Å": 0.936}, "ωB97M-V_most_negative_donor's_charge_e": -0.51, "ωB97M-V_levels_eV": {"highest filled": -14.327, "lowest empty": 2.126}, "ωB97M-V_dipole_D": 2.17, "ωB97M-V_SMD_solvation_energy_kJ_per_mol": -17.9, "CCSD_T1_diagnostic": 0.01, "B3LYP-D4_zero_point_energy_kJ_per_mol": 23.4, "symmetry_number": 1, "searched": {"relaxations by the learned potential": 88, "constitutions ranked by DFT": 1, "forms that DFT began to relax": 1}, "its_clusters_with_outer_waters": [{"hydrogen_bonds_given_to_the_outer_waters": 1, "hydrogen_bonds_taken_from_them": 2, "ωB97M-V_charge_on_them_e": 0.17, "ωB97M-V_chemical_potential_less_that_with_no_outer_waters_kJ_per_mol": -12.1}, {"hydrogen_bonds_given_to_the_outer_waters": 1, "hydrogen_bonds_taken_from_them": 1, "ωB97M-V_charge_on_them_e": 0.16, "ωB97M-V_chemical_potential_less_that_with_no_outer_waters_kJ_per_mol": -9.1}, {"hydrogen_bonds_given_to_the_outer_waters": 1, "hydrogen_bonds_taken_from_them": 2, "ωB97M-V_charge_on_them_e": 0.17, "ωB97M-V_chemical_potential_less_that_with_no_outer_waters_kJ_per_mol": -8.6}]}, {"species": "[TiOF₄]²⁻", "spin": "singlet", "coordination_number": 5, "shape": "distorted square pyramidal", "bonds_to_the_centre": [{"donor": "F", "B3LYP-D4_lengths_Å": [1.914, 1.915, 1.915, 1.916], "ωB97M-V_bond_orders": [0.54, 0.54, 0.54, 0.54]}, {"donor": "O", "B3LYP-D4_lengths_Å": [1.675], "ωB97M-V_bond_orders": [1.71]}], "ωB97M-V_charges_e": {"Ti": 1.5, "F, on average": -0.66, "O": -0.86}, "ωB97M-V_levels_eV": {"highest filled": -10.432, "lowest empty": 0.978}, "ωB97M-V_dipole_D": 2.4, "ωB97M-V_SMD_solvation_energy_kJ_per_mol": -882.7, "CCSD_T1_diagnostic": 0.0243, "B3LYP-D4_zero_point_energy_kJ_per_mol": 26.4, "symmetry_number": 4, "searched": {"relaxations by the learned potential": 528, "constitutions ranked by DFT": 17, "forms that DFT began to relax": 22}, "other_forms": [{"form": "[TiF₄(OH)₂]²⁻", "spin": "singlet", "shape": "octahedral", "donors": {"F": 4, "OH": 2}, "free_energy_above_it_with_no_outer_waters_kJ_per_mol": {"ωB97M-V": 13.2, "PBE0-D3(BJ)": 17.7, "r²SCAN-D4": 7.2, "LC-ωPBE-D3(BJ)": 22.9}}], "B3LYP-D4_harmonic_wavenumbers_cm⁻¹": "72 215 218 234 272 274 284 401 511 513 516 909", "B3LYP-D4_atoms_Å": "Ti 0.000 0.000 0.000; F 0.259 -1.384 -1.299; F 1.060 1.100 -1.155; F -1.661 -0.866 0.396; F -0.875 1.623 0.519; O 1.010 -0.393 1.277", "forms_compared_with_outer_waters": {"about": "Each is from its own search, and as DFT left it. Their free energies are by ωB97M-V and the learned potential's vibrations, and are unsure by about 10 kJ/mol. ", "forms": [{"form": "[TiOF₄]²⁻", "spin": "singlet", "shape": "square pyramidal", "donors": {"F": 4, "O": 1}, "free_energy_kJ_per_mol": 0}, {"form": "[TiF₄(OH)₂]²⁻", "spin": "singlet", "shape": "octahedral", "donors": {"F": 4, "OH": 2}, "free_energy_kJ_per_mol": 19}]}, "its_clusters_with_outer_waters": [{"hydrogen_bonds_given_to_the_outer_waters": 0, "hydrogen_bonds_taken_from_them": 8, "ωB97M-V_charge_on_them_e": -0.45, "B3LYP-D4_bonds_to_the_centre_Å": {"F": [1.901, 1.902, 1.908, 1.929], "O": [1.679]}, "ωB97M-V_chemical_potential_less_that_with_no_outer_waters_kJ_per_mol": -23.8}], "the_first_cluster's_B3LYP-D4_atoms_Å": "Ti 0.000 0.000 0.000; F 0.093 -1.474 -1.209; F 1.275 0.858 -1.121; F -1.826 -0.457 0.262; F -0.538 1.782 0.508; O 0.833 -0.555 1.348; O 3.911 1.091 -0.599; H 2.959 1.039 -0.843; H 3.955 1.805 0.081; O 1.286 3.206 2.018; H 0.685 2.852 1.331; H 1.284 2.483 2.690; O 1.340 0.930 3.621; H 2.323 0.893 3.680; H 1.135 0.356 2.845; O -1.958 -3.231 3.423; H -2.171 -4.133 3.706; H -2.267 -3.178 2.480; O -1.554 1.683 3.118; H -1.288 1.740 2.179; H -0.715 1.501 3.574; O 3.909 2.938 1.444; H 2.944 3.132 1.597; H 4.351 3.797 1.378; O -0.498 -4.021 -0.596; H -0.714 -4.491 -1.415; H -0.231 -3.117 -0.883; O 3.591 -0.987 1.272; H 3.825 -0.345 0.565; H 2.610 -0.915 1.315; O 5.470 1.735 -2.772; H 4.918 1.492 -1.989; H 6.210 1.110 -2.753; O 4.132 0.831 3.321; H 4.182 1.635 2.762; H 4.020 0.107 2.659; O -2.666 -2.976 0.805; H -1.965 -3.465 0.315; H -2.448 -2.036 0.623; O 0.786 -2.860 2.911; H -0.161 -3.007 3.124; H 0.788 -2.055 2.348"}], "run_times": ["a search by a learned potential (OrbMol-v2, with a cheap continuum), with single points by B3LYP-D4 in C-PCM water in PySCF, 4 runs (2 to 10 atoms): 18 to 92 s each on 8 vCPUs (AMD EPYC).", "relaxation of the likeliest forms by B3LYP-D4 in C-PCM water, in PySCF, 4 runs (2 to 10 atoms): 16 to 200 s each on 4 vCPUs (AMD EPYC).", "a search by a learned potential (OrbMol-v2, with a cheap continuum), with single points and forces by B3LYP-D4 in C-PCM water in PySCF, 2 runs (12 to 13 atoms): 157 to 216 s each on 8 vCPUs (AMD EPYC).", "relaxation of the likeliest forms by B3LYP-D4 in C-PCM water, in PySCF, 4 runs (12 to 13 atoms): 195 to 289 s each on 8 vCPUs (AMD EPYC, Intel Xeon).", "a search by a learned potential (OrbMol-v2, with a cheap continuum and a closed-shell stand-in for the centre), with single points and forces by B3LYP-D4 in C-PCM water in PySCF, 2 runs (12 to 13 atoms): 150 to 203 s each on 8 vCPUs (AMD EPYC).", "vibrations by B3LYP-D4 in C-PCM water, in PySCF, 6 runs (2 to 10 atoms): 5 to 202 s each on 4 vCPUs (AMD EPYC).", "def2-TZVPD single points in PySCF, in four functionals in SMD water, and in ωB97M-V also in C-PCM and a vacuum, 11 runs (2 to 10 atoms): 9 to 247 s each on 4 vCPUs (AMD EPYC).", "a search for forms with more bound waters by a learned potential (OrbMol-v2, with a cheap continuum), with single points by B3LYP-D4 in C-PCM water in PySCF, 2 runs (12 to 13 atoms): 37 to 39 s each on 8 vCPUs (AMD EPYC, Intel Xeon).", "a search of outer waters by a learned potential (OrbMol-v2, with a cheap continuum), 7 runs (38 to 46 atoms): 374 to 795 s each on 32 vCPUs (AMD EPYC, Intel Xeon).", "relaxation with outer waters by B3LYP-D4 in C-PCM water, in PySCF, 11 runs (38 to 46 atoms): 313 to 1,713 s each on 16 vCPUs (AMD EPYC, Intel Xeon).", "a search of outer waters by a learned potential (OrbMol-v2, with a cheap continuum), with a closed-shell stand-in for the centre, 4 runs (42 to 46 atoms): 600 to 1,060 s each on 32 vCPUs (AMD EPYC, Intel Xeon).", "def2-TZVPD single points in PySCF, in three functionals in SMD water, 4 runs (42 to 46 atoms): 643 to 890 s each on 16 vCPUs (AMD EPYC, Intel Xeon).", "vibrations with outer waters by B3LYP-D4 in C-PCM water, in PySCF, 5 runs (38 to 43 atoms): 856 to 1,734 s each on 32 vCPUs (AMD EPYC).", "def2-TZVPD single points in PySCF, in three functionals in SMD water, 3 runs (38 atoms): 551 to 857 s each on 8 vCPUs (AMD EPYC, Intel Xeon)."]}